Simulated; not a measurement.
{"title": "F₂ breaking the Si–Si back bond of (*Si)₂SiF₂, on Si₀.₅Ge₀.₅(100)-(2×1), with one F on each dimer atom (after 1 F₂), at site 6", "sort": "cleavage of a back bond", "process": "chemical etching, by neutral molecules or atoms in a vacuum, with no ions, light or solvent", "equation": "(*Si)₂SiF₂ + F₂(g) → (*Si)SiF₃ + *SiF", "notation": "A star marks an atom that is bound to the rest of the solid, a dot a dangling bond, and (g) one molecule or atom in the gas.", "surface": "Si₀.₅Ge₀.₅(100)-(2×1), with one F on each dimer atom. It was made from the H-ended face, with F in place of each H. The surface had already been through (*GeF)(*Si)₂SiF + F₂(g) → (*Si)₂SiF₂ + *GeF₂. Each earlier step gave the lowest such product that a search found, whatever its barrier.", "molecules": ["F₂, fluorine"], "series": [{"series": "A molecule breaks one of a surface atom's bonds (the proton's relay: none; the surface: Si₀.₅Ge₀.₅(100)-(2×1), with one F on each dimer atom; the site: 6; the bond: to *Si (a back bond); the atom's end groups: F₂; the atom's bonds to the solid: 2; the earlier steps: 1 × F₂)", "what_changes": "the etchant", "here": "F₂"}, {"series": "A molecule breaks one of a surface atom's bonds (the etchant: F₂; the proton's relay: none; the atom's end groups: F₂; the atom's bonds to the solid: 2; the earlier steps: 1 × F₂; the kind of bond: one to the solid)", "what_changes": "the surface and its site, and where an atom has unlike bonds the one that breaks", "here": "Si₀.₅Ge₀.₅(100)-(2×1), with one F on each dimer atom; site 6; (*Si)₂SiF₂; bond to *Si (a back bond)"}, {"series": "A molecule breaks one of a surface atom's bonds (the etchant: F₂; the proton's relay: none; the surface: Si₀.₅Ge₀.₅(100)-(2×1), with one F on each dimer atom; the site: 6; the atom's end groups at first: F; the kind of bond: one to the solid; the earlier steps' gas: F₂)", "what_changes": "the number of earlier steps on that atom, and where an atom has unlike bonds the one that breaks", "here": "1, (*Si)₂SiF₂, bond to *Si (a back bond)"}, {"series": "A molecule breaks one of a surface atom's bonds (the etchant: X₂; the proton's relay: none; the surface: Si₀.₅Ge₀.₅(100)-(2×1), with one X on each dimer atom; the site: atom 55, (*Si)₂SiX₂; the bond: to *Si (a back bond); the atom's end groups: X₂; the atom's bonds to the solid: 2; the earlier steps: 1 × X₂)", "what_changes": "the halogen X", "here": "F"}], "method": {"slab": "The slab was cut from the bulk crystal, with 7 atomic layers and an H-capped back. The lowest 2 layers and their H are held. For this record DFT relaxed all but the 32 held atoms of the slab's 82 (Ge₂₈Si₂₈H₁₆F₁₀), in a periodic cell of 11.07 by 11.07 Å at 90° (1.22 nm²) that is 25 Å high. The cell's sides and the held atoms' places were set beforehand, with our DFT code, another plane-wave PAW code.", "dft": "Plane-wave PAW DFT in VASP 6.6.1, with a cutoff of 500 eV, a 2×2 mesh of k-points shifted from Γ by 0.5 and 0.5 of a step, Gaussian smearing of 0.01 eV and a dipole correction. Each gas is one molecule in a box, at the same cutoff. The PAW datasets are VASP's F_GW_new, Ge_GW, Ge_d, H_GW and Si, whose projectors are applied in real space on slabs. Of an element's two, the one with the d shell as valence is for its atoms in the bonds that the search named, those that leave, those bound to N, O or F before the step, and a gas's. Structures were converged on r²SCAN+rVV10's own forces, to 0.03 eV/Å unless a doubt says otherwise, by our optimiser, in which a learned potential only chooses the next point. Each energy is then a single point from a fresh start, with its total moment held at a whole number. Where a closed shell on a slab had orbitals that polarise easily, or a narrow gap, a start with opposed moments was tried too, and a triplet if that won, if the gap was narrow or, in r²SCAN+rVV10, if one atom had filled and empty levels close together. A molecule with a small gap was tried at other total moments. Other methods began from r²SCAN+rVV10's moments, and on a slab kept an open shell's total. The lowest state is given, and that search can miss a lower one. The values in HSE06-D3(BJ), rev-vdW-DF2 and RPBE are such single points on r²SCAN+rVV10's structures, and not those methods' own minima or saddles. RPBE has no dispersion term, so can put a state that dispersion binds, as it does a large adsorbed molecule, far too high. Short launches in RPBE start each run, seed its spins, and print the charges of r²SCAN+rVV10's orbitals, which they then hold still. Their energies and forces, of which VASP can warn, aren't used. HSE06's exact exchange is on VASP's coarser grid (PRECFOCK = Fast), which by an estimate puts about 1% of such cases off by 0.02 to 0.05 eV, or over 10% of a small value.", "search": "Paths were searched with the potential PET-MAD (PET-MAD-S 1.6, learned from r²SCAN without spin), with D3(BJ) added. From 2 choices of reacting atoms it relaxed 80 poses with the bonds half made, tried to climb from 16 of them to saddles, and drove the bonds from 26 other starts, and found 2 paths, repeats included. One of the lowest paths was then tried in DFT. A path, or another reaction altogether, may exist. Beside those counts, a second search from 37 new starts, with another learned potential, offered DFT no further path. Paths that begin after some other reaction were refused. That was so for 30 of the first search's tries, so another reaction may come first. Products with no other broken bond were also sought from every side of the bond. In a further try DFT led the etchant to the bond along 1 open line, which PET-MAD had helped to choose. On a line, one of the etchant's atoms was held near points 0.2 Å apart while the rest relaxed roughly, and was then let go. Saddles were sought freely from the humps of any line that ended as asked. Of 1 start, none gave the step's new bonds with no other change, and 1 took the etchant to another atom or bond. The adsorbed complex was relaxed from a minimum that this try or an earlier search had met.", "zero_point_terms": "They are harmonic, from the vibrations of 10 atoms at and around the reacting bonds, with all the others held. DFT's are from central differences of 0.03 Å, which soften the turning of an X–H, so that a free H₂'s or HF's reads up to about 200i cm⁻¹. "}, "known_errors": ["Where 17 saddles from the same search were set against experiments, mostly for small molecules on silicon and metals, r²SCAN+rVV10's energy from the gas was off by 0.38 eV on average (70% of their mean size), and too low in 16. Against seven measured activation energies of eliminations from silanes, halodisilanes and germanes in the gas, r²SCAN+rVV10 with zero-point terms was off by 0.18 eV on average (8%), and missed our mark on the changes between like reactions (0.28 eV off, or about 100% of their mean size). On those molecules ωB97M-V (7%) and CCSD(T) (5%) met our marks. The highest step of one atom's removal didn't predict the measured activation energies of eight whole etches of Si and SiO₂, and missed our mark. Three of those, all by halogens or their atoms, had a stage for which no path to a stable product was found, and the other five were off by 0.8 eV on average (about 80%). These checks, and any counts of repeated searches, are from calculations in our DFT code, another code. The quickest 26 of 28 steps that were searched afresh in both codes had the same sort of outcome, though in one a search found only a part of the path. Their r²SCAN+rVV10 barriers and other energies differed by a mean 0.018 eV (under 2%), and by at most 0.05 eV but for two reaction energies (0.13 and 0.28 eV), whose searches probably found different products. The other 2 weren't compared.", "In a random 44 steps with a whole barrier, a harder search from another seed moved that by a mean 0.04 eV (3%), and lowered no highest saddle by over 0.05 eV, but in two it found only a barrier 0.3 or 0.5 eV (5 or 48%) higher. Of eight with a partial or stray path, it lowered one by 1.05 eV (75% of those barriers' mean). Of 11 with no barrier, it gave a saddle in one. ", "Energies are electronic ones, extrapolated to no smearing, with no zero-point, thermal or entropy terms and no spin–orbit coupling. They hold for this slab and coverage, and the slab's size wasn't varied for this case.", "A surface that earlier steps prepared may not be in its lowest form. "], "doubts": ["In this step both of the molecule's halves form new bonds. A step in which one atom is taken and the rest escapes as a radical wasn't searched, and may be easier.", "The alloy is one random arrangement, with each layer half Ge and every dimer Si–Ge, whereas Ge gathers at a real face."], "reacting_bonds": {"mechanism_searched": "The reacting Si atom gains F, and the Si atom from which it parts gains F.", "where_the_product's_search_began": "directly", "bonds_to_form": ["Si55–F83", "Si48–F84"], "bonds_to_break": ["F83–F84", "Si55–Si48"]}, "outcome": "No path for this step was found, so the barrier is unknown. The search ended thus: “The etchant had already reacted where the path began.” The product is the lowest that a separate search with the potential found, relaxed by DFT. That was the first search's, and a lower one was then found.", "values": [{"quantity": "barrier", "definition": "No path was found.", "eV": null}, {"quantity": "adsorption energy", "definition": "The energy of the adsorbed complex less that of the reactants apart. It's negative where the gas binds, before it reacts. Only places near the reacting sites were searched.", "eV": {"r²SCAN+rVV10": -0.23, "HSE06-D3(BJ)": -0.01, "rev-vdW-DF2": -0.14, "RPBE": 0.21}, "agreement": "The slab's 3 methods with dispersion agree on the sign, and span 0.22 eV, or 96% of r²SCAN+rVV10's value. RPBE, without dispersion, has the opposite sign to r²SCAN+rVV10.", "zero_point_term_to_add_eV": {"r²SCAN+rVV10": 0.03}}, {"quantity": "reaction energy", "definition": "The energy of the surface after the step less that of the reactants apart. It's negative where the step releases energy.", "eV": {"r²SCAN+rVV10": -7.71, "HSE06-D3(BJ)": -7.35, "rev-vdW-DF2": -7.21, "RPBE": -6.48}, "agreement": "The slab's 3 methods with dispersion agree on the sign, and span 0.50 eV, or 6% of r²SCAN+rVV10's value. RPBE, without dispersion, has the same sign as r²SCAN+rVV10.", "zero_point_term_to_add_eV": {"r²SCAN+rVV10": 0.09}}, {"quantity": "reaction energy to the lowest product found", "definition": "The same equation's energy, to the lowest product of a separate search over sites and conformers, which a learned potential proposed and DFT relaxed. No path to that product was calculated. This case's series take this value. Its route or site: directly. In it Si48 is bonded to F84, Si35, Ge56 and Si40; Si55 is bonded to F81, F79, F83 and Si47; F83 is bonded to Si55; F84 is bonded to Si48.", "eV": {"r²SCAN+rVV10": -7.85, "HSE06-D3(BJ)": -7.51, "rev-vdW-DF2": -7.34, "RPBE": -6.72}, "agreement": "The slab's 3 methods with dispersion agree on the sign, and span 0.51 eV, or 6% of r²SCAN+rVV10's value. RPBE, without dispersion, has the same sign as r²SCAN+rVV10."}], "states": {"about": "All of these are r²SCAN+rVV10's, unless a key names another method. An atom's number is its place in the cell, and a bonded neighbour is any atom within about 1.3 times the sum of the covalent radii, which at a saddle can be a mere contact. Energies count from the surface before the step, with any arriving gas far away. A slab's gap and edges are those of the whole thin slab at its k-points, surface states and underside included, so they aren't the material's own. Those points omit Γ, so they can overstate even the slab's gap, and serve only to compare states. Where a molecule has no bound empty level, its LUMO is a state of its box. The dipole is the whole cell's, and is positive where its positive end is on top. Bader's charges are left out where their basins were doubtful, and on a slab with covalent bonds between like atoms, where their signs can mislead. Hirshfeld's are on another scale, and are usually several times smaller. ", "in_order": [{"state": "the surface before the step", "is": "a minimum", "lengths_Å": {"Si55–Si48": 2.34}, "bonded_neighbours_Å": {"Si48": "Si55 2.34, Si35 2.36, Si40 2.37, Ge56 2.41", "Si55": "F81 1.59, F79 1.59, Si47 2.33, Si48 2.34"}, "hirshfeld_charges_e": {"Si48": -0.01, "Si55": 0.34}, "gap_eV": {"r²SCAN+rVV10": 1.49, "HSE06-D3(BJ)": 1.91}, "band_edges_from_the_vacuum_eV": {"r²SCAN+rVV10": {"highest_filled": -7.05, "lowest_empty": -5.56}, "HSE06-D3(BJ)": {"highest_filled": -7.36, "lowest_empty": -5.45}}, "dipole_e_Å": -1.42}, {"state": "the arriving gas", "is": "a molecule of F₂", "lengths_Å": {"F83–F84": 1.4}, "bonded_neighbours_Å": {"F83": "F84 1.40", "F84": "F83 1.40"}, "hirshfeld_charges_e": {"F83": 0.0, "F84": 0.0}, "homo_lumo_gap_eV": {"r²SCAN+rVV10": 4.66, "HSE06-D3(BJ)": 7.13}}, {"state": "the adsorbed complex", "is": "a minimum off the path, the lowest that was found with the gas whole, which may lie at another site", "energy_eV": -0.23, "lengths_Å": {"F83–F84": 1.42, "F83–F74": 2.37, "F84–F76": 2.46}, "bonded_neighbours_Å": {"F74": "Ge50 1.75", "F76": "Ge52 1.75", "F83": "F84 1.42", "F84": "F83 1.42"}, "hirshfeld_charges_e": {"F74": -0.22, "F76": -0.22, "F83": 0.01, "F84": 0.02}, "gap_eV": {"r²SCAN+rVV10": 1.2, "HSE06-D3(BJ)": 1.91}, "dipole_e_Å": -1.42}, {"state": "the surface after the step", "is": "a minimum", "energy_eV": -7.71, "lengths_Å": {"Si55–F83": 1.61, "Si48–F84": 1.64, "F83–F84": 2.44, "Si55–Si48": 3.71}, "bonded_neighbours_Å": {"Si48": "F84 1.64, Si40 2.34, Si35 2.38, Ge56 2.40", "Si55": "F79 1.56, F81 1.59, F83 1.61, Si47 2.34", "F83": "Si55 1.61", "F84": "Si48 1.64"}, "hirshfeld_charges_e": {"Si48": 0.17, "Si55": 0.47, "F83": -0.15, "F84": -0.14}, "gap_eV": {"r²SCAN+rVV10": 1.65, "HSE06-D3(BJ)": 2.07}, "band_edges_from_the_vacuum_eV": {"r²SCAN+rVV10": {"highest_filled": -7.11, "lowest_empty": -5.46}, "HSE06-D3(BJ)": {"highest_filled": -7.44, "lowest_empty": -5.37}}, "dipole_e_Å": -1.44}]}, "structures": {"about": "Positions in Å of the reacting groups and the atoms that hold them, with the vacuum along +z. The minima and saddles are r²SCAN+rVV10's. The slab is periodic in its plane, so two bonded atoms may be printed a cell apart.", "the surface before the step": "Si35 2.73 -0.03 12.42; Si40 0.04 2.80 12.52; Si47 -1.36 -1.42 13.91; Si48 1.42 1.36 13.80; Si55 -0.03 0.07 15.11; Ge56 3.25 2.18 15.13; F79 -0.99 1.07 15.90; F81 0.85 -0.73 16.18", "the surface after the step": "Si35 2.68 -0.04 12.47; Si40 0.06 2.89 12.41; Si47 -1.37 -1.53 14.00; Si48 1.41 1.52 13.74; Si55 -0.14 -1.04 15.93; Ge56 3.25 2.18 15.14; F79 -0.71 0.03 16.92; F81 -0.08 -2.42 16.71; F83 1.42 -0.76 15.67; F84 0.13 1.03 14.63"}, "run_times": ["r²SCAN+rVV10 relaxation in VASP, with the learned potential PET-MAD choosing the steps, 2 runs (80 atoms): 588 to 667 s each on 16 vCPUs (AMD EPYC).", "r²SCAN+rVV10 single point in VASP, after a rough start in RPBE, 17 runs (80 to 84 atoms): 290 to 746 s each on 32 vCPUs (AMD EPYC, Intel Xeon).", "search for the lowest product with the learned potential PET-MAD and D3(BJ), 2 runs (82 to 84 atoms): 151 to 322 s each on 16 vCPUs (Intel Xeon).", "r²SCAN+rVV10 relaxation of a molecule in VASP, with the learned potential PET-MAD choosing the steps (2 atoms): 123 s on 8 vCPUs (AMD EPYC).", "r²SCAN+rVV10 single point of a molecule in VASP, after a rough start in RPBE (2 atoms): 95 s on 8 vCPUs (AMD EPYC).", "r²SCAN+rVV10 relaxation in VASP, with the learned potential PET-MAD choosing the steps, 12 runs (82 to 84 atoms): 292 to 1,067 s each on 32 vCPUs (AMD EPYC, Intel Xeon).", "relaxations with the learned potential PET-MAD and D3(BJ) (82 atoms): 155 s on 8 vCPUs (AMD EPYC).", "search for the step's paths with the learned potential PET-MAD and D3(BJ), 2 runs (84 atoms): 853 to 5,308 s each on 16 vCPUs (AMD EPYC, Intel Xeon).", "starts for a second search with the learned potential PET-MAD and D3(BJ), 2 runs (84 atoms): 177 to 252 s each on 8 vCPUs (AMD EPYC).", "searches for saddles and their ends with a learned potential, and not DFT, 2 runs (84 atoms): 125 to 282 s each on one shared H100.", "r²SCAN+rVV10 search for saddles and their ends in VASP, with the learned potential PET-MAD choosing the steps, 2 runs (84 atoms): 27,128 to 62,477 s each on 32 vCPUs (AMD EPYC, Intel Xeon).", "rev-vdW-DF2 single point of a molecule in VASP, after a rough start in RPBE (2 atoms): 82 s on 8 vCPUs (AMD EPYC).", "RPBE single point of a molecule in VASP, after a rough start in RPBE (2 atoms): 48 s on 8 vCPUs (AMD EPYC).", "HSE06-D3(BJ) single point of a molecule in VASP, after a rough start in RPBE (2 atoms): 30 s on 8 vCPUs (AMD EPYC).", "rev-vdW-DF2 single point in VASP, after a rough start in RPBE, 8 runs (82 to 84 atoms): 233 to 2,119 s each on 16 vCPUs (AMD EPYC, Intel Xeon).", "RPBE single point in VASP, after a rough start in RPBE, 8 runs (82 to 84 atoms): 163 to 1,088 s each on 16 vCPUs (AMD EPYC, Intel Xeon).", "HSE06-D3(BJ) single point in VASP, after a rough start in RPBE, 8 runs (82 to 84 atoms): 1,199 to 2,917 s each on 32 vCPUs (AMD EPYC, Intel Xeon).", "r²SCAN+rVV10 force constants by finite differences in VASP, 8 runs (82 to 84 atoms): 3,237 to 9,021 s each on 32 vCPUs (AMD EPYC, Intel Xeon).", "r²SCAN+rVV10 force constants by finite differences in VASP (2 atoms): 323 s on 8 vCPUs (AMD EPYC).", "search for open lines to the bond with the learned potential PET-MAD and D3(BJ) (84 atoms): 550 s on 16 vCPUs (AMD EPYC).", "r²SCAN+rVV10 search for a direct attack in VASP, with the learned potential PET-MAD choosing the steps (84 atoms): 3,334 s on 32 vCPUs (AMD EPYC).", "search for an intact product with the learned potential PET-MAD and D3(BJ) (84 atoms): 323 s on 16 vCPUs (AMD EPYC)."]}